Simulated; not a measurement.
{"formula": "RuGa", "space_group": "Pm-3m", "property": "Raman spectrum", "method": {"name": "harmonic modes at Γ, from force constants by perturbation theory in r²SCAN", "program": "The DFT code, with our own scripts for the modes and their symmetries", "known_error": "In our tests on 8 metals, half of 23 measured Raman lines were met within 2.1%, but three were 13 to 15% off."}, "notes": ["The k-points can move a metal's low modes far: in our tests a denser mesh raised one by half in one metal, and made a large imaginary one real in another."], "caution": "The crystal's structure or ground state is in some doubt; see the notes after the results.", "structure": {"cell": {"a": 2.998}, "sites": [["Ru", "1a", 0, 0, 0], ["Ga", "1b", 0.5, 0.5, 0.5]], "relaxed_in": "r²SCAN", "starting_structure": "a measured one from the Crystallography Open Database"}, "values": {"lines_allowed_by_symmetry": 0, "strongest_line_cm-1": null, "strongest_line_percent_of_area": null, "strongest_line_efficiency_1e-9_per_cm_per_sr": 0, "total_efficiency_1e-9_per_cm_per_sr": 0, "lines": [], "optical_modes_by_where_symmetry_allows_them": {"infrared": "T1u"}}, "ground_state": {"method": "r²SCAN", "program": "dft", "energy_above_hull_meV_per_atom": 5, "magnetic_order": "none"}, "notes_on_the_results": {"notes": ["There is no first-order Raman line. Weaker scattering by pairs of phonons isn't calculated.", "A separate calculation of its harmonic spectrum, by frozen waves, found no imaginary mode at its own wavevectors.", "The remaining notes are on the crystal's structure and ground state.", "Learned potentials relaxed some other structures of this formula and put them higher, and DFT didn't calculate them, so one may still be lower."]}, "run_times": {"this_property": ["r²SCAN DFPT Γ-point phonons with their ground state (2 atoms, 8,788 k-points): 29 s on 16 vCPUs (AMD EPYC)."]}}